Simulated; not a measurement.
{"formula": "Sc4Ni2Zn5", "space_group": "P2/m", "property": "electric field gradients and quadrupole couplings", "method": {"name": "r²SCAN", "program": "our DFT code", "known_error": "In our tests on 74 crystals, 83 quadrupole couplings of various elements lay typically 10% from the measured ones, and within 25% four times in five, though small ones can be far off."}, "notes": ["The gradients are for atoms at rest. Vzz is the tensor's principal value of largest size. A coupling is the size of eQVzz/h, for the isotope's tabulated quadrupole moment Q (Stone, IAEA, INDC(NDS)-0833, 2021). A site's number counts its element's sites in the structure's order.", "The gradient at Ni is less sure than the known error says. In our repeats of gradients over 0.3 × 10²¹ V/m² that passed our other checks, our DFT code's and VASP's sizes differed by over a quarter at 17 of 48 sites of Ni and 12 of 44 of Ir, against 4% of all others."], "caution": "Some of these results are doubtful; see the notes after them.", "values": {"sites": {"Sc1": {"Vzz_1e21_V_per_m2": 0.74, "asymmetry": 0.74, "Vzz_axis": "at 71° to its shortest bond (to Ni)", "isotope": "45Sc", "quadrupole_coupling_size_MHz": 3.92, "highest_NQR_line_MHz": 0.791}, "Sc2": {"Vzz_1e21_V_per_m2": 2.41, "asymmetry": 0.03, "Vzz_axis": "at 89° to its shortest bond (to Ni)", "isotope": "45Sc", "quadrupole_coupling_size_MHz": 12.8, "highest_NQR_line_MHz": 2.75}, "Ni": {"Vzz_1e21_V_per_m2": 6.91, "asymmetry": 0.24, "isotope": "61Ni", "quadrupole_coupling_size_MHz": 27.1, "highest_NQR_line_MHz": 13.7}, "Zn1": {"Vzz_1e21_V_per_m2": 8.4, "asymmetry": 0.71, "isotope": "67Zn", "quadrupole_coupling_size_MHz": 24.8, "highest_NQR_line_MHz": 6.87}, "Zn2": {"Vzz_1e21_V_per_m2": 5.99, "asymmetry": 0.98, "isotope": "67Zn", "quadrupole_coupling_size_MHz": 17.7, "highest_NQR_line_MHz": 4.69}, "Zn3": {"Vzz_1e21_V_per_m2": 6.18, "asymmetry": 0.8, "isotope": "67Zn", "quadrupole_coupling_size_MHz": 18.2, "highest_NQR_line_MHz": 4.98}}}, "structure": {"cell": {"a": 6.708, "b": 3.167, "c": 8.785, "beta": 93.28}, "sites": [["Sc", "2m", 0.2573, 0, 0.5477], ["Sc", "2m", 0.3391, 0, 0.1376], ["Ni", "2n", 0.4391, 0.5, 0.3601], ["Zn", "1b", 0, 0.5, 0], ["Zn", "2n", 0.0601, 0.5, 0.3006], ["Zn", "2n", 0.296, 0.5, 0.8374]], "relaxed_in": "r²SCAN", "starting_structure": "a guess, made by putting other elements into a known structure and scaling its cell"}, "ground_state": {"method": "r²SCAN", "program": "our DFT code", "energy_above_hull_meV_per_atom": 77, "magnetic_order": "none"}, "notes_on_the_results": {"notes": ["At Sc1, a coarser mesh of k-points changes the gradient by 5%.", "At Ni, Zn1, Zn2 and Zn3, a coarser mesh of k-points may change the gradient by up to a quarter, or by 0.04 × 10²¹ V/m² where it is small.", "Where the asymmetry is near 1, Vzz's sign and axis say little."]}, "run_times": {"this_property": ["Our DFT code, r²SCAN single point with electric field gradients, 2 runs (11 atoms): 19 s (480 k-points) and 27 s (980 k-points) on 16 vCPUs (AMD EPYC)."]}}